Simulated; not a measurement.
{"formula": "KZnAs", "space_group": "P6_3/mmc", "property": "band gap under pressure", "method": {"name": "r²SCAN+rVV10, from cells of slightly less and more volume with the shape and atoms relaxed, at 0 K", "program": "dft", "known_error": "In our tests of r²SCAN on nine mostly stiff crystals without moments, the gap's dE/d ln V was on average 1.0 eV from the measured one and its dE/dP 7 meV per GPa, though a soft crystal's error per GPa can be many times that."}, "caution": "The crystal's structure or ground state is in some doubt; see the notes after the results.", "values": {"gap_slope_with_pressure_meV_per_GPa": 110, "gap_slope_with_log_volume_eV": -3.67, "least_direct_gap_slope_with_log_volume_eV": -3.67, "hydrostatic_bulk_modulus_GPa": 33.3}, "structure": {"cell": {"a": 4.196, "c": 10.109}, "sites": [["K", "2a", 0, 0, 0], ["Zn", "2c", "1/3", "2/3", 0.25], ["As", "2d", "1/3", "2/3", 0.75]], "relaxed_in": "r²SCAN+rVV10", "starting_structure": "a measured one from the Crystallography Open Database"}, "ground_state": {"method": "r²SCAN+rVV10", "program": "dft", "energy_above_hull_meV_per_atom": 0, "band_gap_eV": 0.88, "magnetic_order": "none"}, "notes_on_the_results": {"notes": ["With 2% less and more volume (steps of 0.02 in ln V), and the shape and atoms relaxed, the pressure changes by +0.69 and −0.64 GPa, which is a bulk modulus of 33.3 GPa. Each 1% of volume changes a by 0.18% and c by 0.63%.", "The r²SCAN+rVV10 gap changes by +74 meV when squeezed and by −73 meV when stretched, so dE/d ln V is −3.67 eV and dE/dP is 110.3 meV per GPa.", "The gap stays direct, so the least direct gap has nearly the same slope.", "The remaining notes are on the crystal's structure and ground state.", "At its size, the gap in r²SCAN+rVV10 is typically 20 to 40% too narrow, by our tests, and can be under half the real one."]}, "run_times": {"this_property": ["r²SCAN+rVV10 relaxation in a fixed cell, 5 runs (6 atoms, 324 k-points, 1 step): 9 to 11 s each on 4 vCPUs (AMD EPYC), summing to 51 s.", "r²SCAN+rVV10 single point with band energies, 3 runs (6 atoms, bands at 40 k-points): from 8 s (192 k-points) to 12 s (256 k-points) on 4 vCPUs (AMD EPYC), summing to 30 s.", "Together these used 5.4 vCPU-minutes."]}}